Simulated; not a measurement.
{"formula": "Pb4Zr3TiO12", "space_group": "I4mm", "property": "Raman spectrum", "method": {"name": "harmonic modes at Γ, from force constants, Born charges and Raman tensors by perturbation theory in r²SCAN, with Placzek's formula for a powder's areas at 532 nm and 300 K, off resonance", "program": "The DFT code, with our own scripts for the modes, their symmetries and their areas", "known_error": "In our tests on 40 insulators, half of 110 measured Raman lines were met within 1.4%, and nine in ten within 7%; none of those crystals had an imaginary mode at Γ."}, "notes": ["Strongest means of largest area. Widths aren't calculated, and a narrow line may stand taller.", "A mode whose frequency is imaginary or zero has no Raman strength.", "Only a few kinds of bond are examined in naming a mode's motion, so it may also stretch others.", "A negative frequency is an imaginary one.", "The vibrations are calculated without spin–orbit coupling, which can shift them with such heavy atoms.", "The remaining notes are on the crystal's structure and ground state.", "The gap in r²SCAN is typically 20 to 30% too narrow, by our tests.", "With spin–orbit coupling a gap in r²SCAN is usually too narrow, so it needn't be nearer the real one than the gap without."], "caution": "Some of these results are doubtful; see the notes after them.", "structure": {"cell": {"a": 8.148, "c": 8.56}, "sites": [["Pb", "8c", 0.2385, 0.2385, 0], ["Zr", "2a", 0, 0, 0.2901], ["Zr", "4b", 0, 0.5, 0.2836], ["Ti", "2a", 0, 0, 0.774], ["O", "2a", 0, 0, 0.0598], ["O", "2a", 0, 0, 0.57], ["O", "4b", 0, 0.5, 0.0535], ["O", "8d", 0.2405, 0, 0.8204], ["O", "8d", 0.2511, 0, 0.3276]], "relaxed_in": "r²SCAN", "starting_structure": "an ordered model of a disordered alloy, made by putting other elements into a structure from the Materials Project or the Crystallography Open Database and relaxing it with the learned potential PET-OMat"}, "values": {"lines_allowed_by_symmetry": 38, "strongest_line_cm-1": null, "strongest_line_percent_of_area": null, "strongest_line_efficiency_1e-9_per_cm_per_sr": null, "total_efficiency_1e-9_per_cm_per_sr": null, "lines": [{"frequency_cm-1": -60, "symmetry": "E", "area_percent_of_strongest": null, "kinetic_energy_and_motion": "O 68%, Pb 26%"}, {"frequency_cm-1": -16, "symmetry": "E", "area_percent_of_strongest": null, "kinetic_energy_and_motion": "Pb 63%, O 31%"}, {"frequency_cm-1": 38, "symmetry": "B2", "area_percent_of_strongest": null, "kinetic_energy_and_motion": "Pb 100%"}, {"frequency_cm-1": 53, "symmetry": "E", "area_percent_of_strongest": null, "kinetic_energy_and_motion": "O 49%, Pb 45%"}, {"frequency_cm-1": 54, "symmetry": "A1", "area_percent_of_strongest": null, "kinetic_energy_and_motion": "Pb 90%"}, {"frequency_cm-1": 58, "symmetry": "B1", "area_percent_of_strongest": null, "kinetic_energy_and_motion": "Pb 92%"}, {"frequency_cm-1": 72, "symmetry": "E", "area_percent_of_strongest": null, "kinetic_energy_and_motion": "Pb 84%"}, {"frequency_cm-1": 78, "symmetry": "B2", "area_percent_of_strongest": null, "kinetic_energy_and_motion": "Pb 100%"}, {"frequency_cm-1": 144, "symmetry": "A1", "area_percent_of_strongest": null, "kinetic_energy_and_motion": "Zr 39%, Pb 37%, O 23%"}, {"frequency_cm-1": 148, "symmetry": "E", "area_percent_of_strongest": null, "kinetic_energy_and_motion": "Zr 76%, Ti 17%"}, {"frequency_cm-1": 168, "symmetry": "A1", "area_percent_of_strongest": null, "kinetic_energy_and_motion": "Zr 84%"}, {"frequency_cm-1": 190, "symmetry": "E", "area_percent_of_strongest": null, "kinetic_energy_and_motion": "O 53%, Zr 34%"}, {"frequency_cm-1": 194, "symmetry": "E", "area_percent_of_strongest": null, "kinetic_energy_and_motion": "O 83%"}, {"frequency_cm-1": 205, "symmetry": "A1", "area_percent_of_strongest": null, "kinetic_energy_and_motion": "O 46%, Ti 40%; shifts TiO₅ groups"}, {"frequency_cm-1": 215, "symmetry": "B1", "area_percent_of_strongest": null, "kinetic_energy_and_motion": "Zr 53%, O 42%"}, {"frequency_cm-1": 219, "symmetry": "E", "area_percent_of_strongest": null, "kinetic_energy_and_motion": "O 76%, Zr 21%"}, {"frequency_cm-1": 252, "symmetry": "E", "area_percent_of_strongest": null, "kinetic_energy_and_motion": "O 93%"}, {"frequency_cm-1": 254, "symmetry": "E", "area_percent_of_strongest": null, "kinetic_energy_and_motion": "O 79%"}, {"frequency_cm-1": 276, "symmetry": "B1", "area_percent_of_strongest": null, "kinetic_energy_and_motion": "O 91%"}, {"frequency_cm-1": 280, "symmetry": "E", "area_percent_of_strongest": null, "kinetic_energy_and_motion": "O 98%"}, {"frequency_cm-1": 281, "symmetry": "A1", "area_percent_of_strongest": null, "kinetic_energy_and_motion": "O 75%, Zr 23%"}, {"frequency_cm-1": 293, "symmetry": "B2", "area_percent_of_strongest": null, "kinetic_energy_and_motion": "O 100%"}, {"frequency_cm-1": 305, "symmetry": "B1", "area_percent_of_strongest": null, "kinetic_energy_and_motion": "O 77%, Zr 20%"}, {"frequency_cm-1": 329, "symmetry": "E", "area_percent_of_strongest": null, "kinetic_energy_and_motion": "Zr 73%, O 19%"}, {"frequency_cm-1": 343, "symmetry": "A1", "area_percent_of_strongest": null, "kinetic_energy_and_motion": "O 72%, Ti 25%; bends TiO₅ groups"}, {"frequency_cm-1": 371, "symmetry": "E", "area_percent_of_strongest": null, "kinetic_energy_and_motion": "Ti 50%, O 33%"}, {"frequency_cm-1": 408, "symmetry": "E", "area_percent_of_strongest": null, "kinetic_energy_and_motion": "O 97%"}, {"frequency_cm-1": 431, "symmetry": "B2", "area_percent_of_strongest": null, "kinetic_energy_and_motion": "O 100%; bends TiO₅ groups"}, {"frequency_cm-1": 471, "symmetry": "E", "area_percent_of_strongest": null, "kinetic_energy_and_motion": "O 98%; stretches Ti–O antisymmetrically"}, {"frequency_cm-1": 499, "symmetry": "B1", "area_percent_of_strongest": null, "kinetic_energy_and_motion": "O 98%; stretches Ti–O antisymmetrically"}, {"frequency_cm-1": 539, "symmetry": "A1", "area_percent_of_strongest": null, "kinetic_energy_and_motion": "O 93%; stretches Zr–O"}, {"frequency_cm-1": 555, "symmetry": "E", "area_percent_of_strongest": null, "kinetic_energy_and_motion": "O 95%; stretches Zr–O"}, {"frequency_cm-1": 565, "symmetry": "A1", "area_percent_of_strongest": null, "kinetic_energy_and_motion": "O 91%; stretches Zr–O"}, {"frequency_cm-1": 602, "symmetry": "B1", "area_percent_of_strongest": null, "kinetic_energy_and_motion": "O 92%; stretches Zr–O"}, {"frequency_cm-1": 636, "symmetry": "A1", "area_percent_of_strongest": null, "kinetic_energy_and_motion": "O 87%; stretches Ti–O"}, {"frequency_cm-1": 772, "symmetry": "A1", "area_percent_of_strongest": null, "kinetic_energy_and_motion": "O 96%; stretches Zr–O"}, {"frequency_cm-1": 775, "symmetry": "B1", "area_percent_of_strongest": null, "kinetic_energy_and_motion": "O 99%; stretches Zr–O"}, {"frequency_cm-1": 820, "symmetry": "A1", "area_percent_of_strongest": null, "kinetic_energy_and_motion": "O 90%; stretches Zr–O"}], "optical_modes_by_where_symmetry_allows_them": {"Raman": "7B1 + 4B2", "Raman and infrared": "11A1 + 16E", "neither Raman nor infrared": "3A2"}, "mean_electronic_permittivity": 5.67}, "ground_state": {"method": "r²SCAN", "program": "dft", "energy_above_hull_meV_per_atom": 40, "magnetic_order": "none"}, "notes_on_the_results": {"notes": ["Its lines under 50 cm⁻¹ aren't counted among the strongest, in the shares or in the efficiencies. They lie close to the laser's own line, and their areas go nearly as the inverse square of an unsure frequency. As calculated, and in percent of the strongest line above 50 cm⁻¹, the area is 1 at 38 cm⁻¹.", "By the unsettled areas, the line of largest area above 50 cm⁻¹, at 219 cm⁻¹ and of symmetry E, has an efficiency of 302 × 10⁻⁹ per cm and steradian, and 13% of the area of all the transverse lines above 50 cm⁻¹. Together, they have 2333 × 10⁻⁹ per cm and steradian.", "The line at 144 cm⁻¹ is 96% as strong as the strongest, so a small error could make them change places.", "No strongest line or area counts as a value, since the structure is unstable as calculated.", "With a least direct gap of only 2.71 eV in r²SCAN, the Raman strengths are rough, and in our test a gap of 1.2 eV gave ZnO the wrong strongest line. They grow fast as a gap narrows, so any error in the gap shows in them, and a laser of 2.33 eV that is near the real gap, or above it, gives other strengths, by resonance.", "An imaginary frequency means that in r²SCAN the crystal would distort along that vibration. Moving the atoms along the vibration at 60i cm⁻¹ would lower the space group to Cm, or further, depending on how its components are combined.", "Polar modes are given at their transverse frequencies, with only the Raman area that is scattered within about 15 cm⁻¹ of those. Their longitudinal and oblique waves scatter at other frequencies, up to 835 cm⁻¹, and are left out of the lines, the total and the shares.", "An imaginary mode, A2 at 16i cm⁻¹, isn't Raman-active, and so isn't among the lines.", "Its harmonic spectrum, by frozen waves, has a mode of 60i cm⁻¹ at Γ, so the crystal may distort at 0 K, and all of this is for the undistorted structure.", "The remaining notes are on the crystal's structure and ground state.", "Another structure of this formula, one from the Materials Project in space group Pm, lies 9 meV per atom below the crystal."]}, "run_times": {"this_property": ["r²SCAN DFPT Γ-point phonons, permittivity and Born charges with their ground state (20 atoms, 4×4×4 k-mesh, further k-points of its own for the field's response): 80 s on 16 vCPUs (AMD EPYC).", "r²SCAN DFPT Raman tensors and χ⁽²⁾ with their ground state (20 atoms, 4×4×4 k-mesh, further k-points of its own for the field's response): 1.8 min on 16 vCPUs (AMD EPYC).", "Together these used 49 vCPU-minutes."]}}